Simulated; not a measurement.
{"formula": "Ba3Co2O8", "space_group": "R-3m", "property": "spin–orbit splittings at the band edges", "method": {"name": "r²SCAN with spin–orbit coupling", "program": "dft", "known_error": "In our tests on 11 semiconductors with no atom heavier than tellurium, r²SCAN's split-off energies were typically 5% under the measured ones (in Carrier and Wei, arXiv:cond-mat/0403409), while its gaps are usually too narrow, and its spin splittings have had only one test against measurement (Sakano et al., arXiv:1205.3005)."}, "notes": ["The bands, and so the gap, were made self-consistent with spin–orbit coupling, with no atom moved.", "The crystal has an inversion, which with time reversal keeps every level twofold, so no band's spins are split.", "Coordinates of k are in the reciprocal axes of the conventional cell.", "The remaining notes are on the crystal's structure and ground state.", "In a compound of low-spin Fe, Co or Ni without moments, the gap in r²SCAN+U can be too wide as well as too narrow."], "structure": {"cell": {"a": 5.666, "c": 21.543}, "sites": [["Ba", "3a", 0, 0, 0], ["Ba", "6c", 0, 0, 0.2086], ["Co", "6c", 0, 0, 0.4075], ["O", "6c", 0, 0, 0.3301], ["O", "18h", 0.1616, 0.8384, 0.5655]], "relaxed_in": "r²SCAN+U (U = 2.3 eV on Co)", "starting_structure": "a calculated one from the Alexandria database"}, "values": {"r²SCAN_gap_without_the_coupling_eV": 0.96, "r²SCAN_gap_with_the_coupling_eV": 0.96, "valence_top_at": "near k = (0.33, 0.35, 0.13)", "conduction_bottom_at": "near k = (0, 0.53, 0.72)", "valence_spin_splitting_meV": 0, "valence_spin_splitting_coefficient_α_eV_Å": 0, "conduction_spin_splitting_meV": 0, "conduction_spin_splitting_coefficient_α_eV_Å": 0}, "ground_state": {"method": "r²SCAN+U", "program": "dft", "energy_above_hull_meV_per_atom": 132, "magnetic_order": "none"}, "notes_on_the_results": {"notes": ["Without the coupling, neither edge is a threefold level that lies clear of the other bands, so no split-off energy is given."]}, "run_times": {"this_property": ["r²SCAN single point, 2 runs (13 atoms): 7 s (4×4×4 k-mesh) and 10 s (196 k-points) on 4 vCPUs (AMD EPYC).", "r²SCAN single point with band energies, 2 runs (13 atoms, 196 k-points): 8 s (bands at 68 k-points) and 9 s (bands at 92 k-points) on 16 vCPUs (AMD EPYC).", "r²SCAN single point with band energies, 2 runs (13 atoms, 196 k-points): 10 s (bands at 31 k-points) and 12 s (bands at 19 k-points) on 4 vCPUs (AMD EPYC).", "r²SCAN+SOC single point with band energies (13 atoms, 108 k-points, with a search for the band edges over many further k-points): 11 s on 16 vCPUs (AMD EPYC).", "Together these used 10 vCPU-minutes."]}}